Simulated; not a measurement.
{"formula": "Ba2Ge2Bi", "space_group": "Cmmm", "property": "optical response and colour of a metal", "method": {"name": "r²SCAN+rVV10", "program": "dft", "known_error": "In our tests on 21 metals, its reflectance near 633 nm missed the measured one by 4 percentage points in the median, but by 19 to 28 in copper, TiN and AuAl₂, and in an earlier test by 38 in VN."}, "notes": ["The spectrum is that of independent particles, without local fields or spin–orbit coupling. The free electrons' damping isn't calculated, but taken as 0.1 eV. The transitions between bands are smeared by 0.1 eV, and their lifetimes, which would smooth peaks and dips, are left out.", "A reflectance is a flat surface's at normal incidence, and the colour is that of its mirror reflection in daylight. They and ε are means over polarisations. The film is free-standing and has that mean ε, and the sunlight is AM1.5G. The sphere is far smaller than the wavelength, and a value for a range is a mean over photon energy. The dip is the lowest clear local minimum from 390 to 750 nm, and its place is only rough.", "The lowest plasmon is taken as the first energy at which ε₁ rises through zero with an ε₂ under 2, or under 5 if that zero is sharp. The strongest peak of energy loss can lie far higher. Over 8 eV ε₁ often grazes zero, so the plasmon can be many eV wide, and another zero could have counted. Its energy hasn't been tested against measurement."], "values": {"unscreened_plasma_energy_of_free_electrons_eV": 3.11, "least_unscreened_plasma_energy_over_polarisations_eV": 2.84, "polarisation_of_plasmon_and_onset": "along a", "lowest_plasmon_eV": 11.46, "interband_onset_eV": null, "reflectance_percent": {"450 nm": 44, "550 nm": 40, "633 nm": 38, "650 nm": 39}, "permittivity_at_633_nm": {"ε1": 3.8, "ε2": 13}, "dip_in_reflectance": {"wavelength_nm": 620, "reflectance_percent": 38}, "interband_ε2": {"0.5 eV": 29, "0.75 eV": 15, "1 eV": 20, "1.25 eV": 17, "1.5 eV": 15, "2 eV": 12, "3 eV": 13, "5 eV": 6.4}, "colour_CIELAB": {"L*": 70, "a*": -1, "b*": -4, "C*": 4}, "sunlight_absorbed_by_an_opaque_piece_percent": 55, "daylight_through_a_10_nm_film_percent": 34, "width_of_hyperbolic_range_eV": 0.0, "absorption_of_a_small_sphere_in_water_um2_per_um3": {"400 to 700 nm": 13, "700 to 1350 nm": 7.8}, "mean_interband_ε2_from_800_to_2500_nm": 18}, "structure": {"cell": {"a": 4.404, "b": 15.003, "c": 4.78}, "sites": [["Ba", "4i", 0, 0.1234, 0], ["Ge", "4j", 0, 0.2957, 0.5], ["Bi", "2c", 0.5, 0, 0.5]], "relaxed_in": "r²SCAN+rVV10", "starting_structure": "a calculated one from the Alexandria database"}, "ground_state": {"method": "r²SCAN+rVV10", "program": "dft", "energy_above_hull_meV_per_atom": 44, "magnetic_order": "none"}, "notes_on_the_results": {"notes": ["The free electrons' plasma energy is 3.11 eV (3.3 along a, 2.8 along b and 3.2 along c). The plasmon is given for light polarised along a, where the crystal conducts best. That polarisation's ε₁ first rises through zero at 0.93 eV, but with an ε₂ of 15 that is too damped to count as a plasmon. The lowest zero that is sharp, or has little loss, is the plasmon at 11.46 eV.", "Up to 8 eV, the mean ε₂ of the transitions between bands has a local peak of 21 at 1.1 eV. For light polarised along a, the ε₂ of the transitions between bands is already over 1 at 0.3 eV, the lowest energy that is looked at, so no onset is given. A clear window, in which it stays under 1 just above the plasmon, is looked for only where the plasmon lies under 5 eV.", "At 633 nm, by axis, ε is 7.1 + 10i along a, 0.10 + 23i along b and 4.2 + 4.6i along c. Depending on the polarisation, it reflects 37% along a, 56% along b and 23% along c, a contrast of 33 points.", "Between 0.5 and 5 eV, a small sphere of it in water absorbs with its most prominent peak at 0.90 eV, where its cross-section for each volume is 8.2 μm² per μm³ and ε is −2.2 + 5.5i for the polarisation that absorbs most. By 5 eV that cross-section has risen further, to 81. The sphere's plasmon needs ε₁ near −3.5 and a small ε₂.", "From 2.01 eV to 5.94 eV, ε₁ is negative for one polarisation and positive for another, and that is the widest of several such stretches. But to count as hyperbolic it has to be larger in size than ε₂ in both, and no such range is 0.05 eV wide. Within that stretch it comes nearest at 3.39 eV, where ε is 0.38 + 14i along a, −7.0 + 11i along b and 5.6 + 8.7i along c."]}, "run_times": {"this_property": ["r²SCAN+rVV10 single point with independent-particle optics (5 atoms, 400 k-points, 100-point k-mesh for the optics, 85 bands, k·p interpolation between the k-points): 38 s on 4 vCPUs (AMD EPYC)."]}}